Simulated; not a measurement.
{"formula": "AlNbO4", "space_group": "P2/c", "property": "refractive index and optical absorption", "method": {"name": "r²SCAN by independent particles, moved to HSE06's gap, without excitons, local fields, phonons or spin–orbit coupling", "program": "dft", "known_error": "In our tests on 54 crystals with direct gaps over 1.2 eV, it missed the refractive index measured below the gap by 3% on average, while Abbe numbers were about a quarter too high, and absorption near the edge was often only half the measured."}, "notes": ["The onsets share the error of HSE06's gap. In our tests on 35 oxides of early transition metals to which it gave over 4 eV, HSE06's gap was always wider than the measured one, mostly an edge of absorption, by 1.0 eV on average.", "The remaining notes are on the crystal's structure and ground state.", "In a wide-gap oxide of Ti, V, Nb, Ta, Mo or W, the gap in r²SCAN is typically 0 to 15% below the measured edge of absorption, by our tests."], "structure": {"cell": {"a": 4.542, "b": 5.45, "c": 4.867, "beta": 91.88}, "sites": [["Al", "2e", 0, 0.1572, 0.25], ["Nb", "2f", 0.5, 0.6894, 0.25], ["O", "4g", 0.2227, 0.11, 0.9299], ["O", "4g", 0.2665, 0.3817, 0.4137]], "relaxed_in": "r²SCAN", "starting_structure": "a calculated one from the Alexandria database"}, "values": {"refractive_index_at_long_wavelengths": 2.13, "electronic_permittivity": 4.55, "refractive_index_at_589_nm": 2.19, "refractive_index_at_589_nm_by_polarisation": {"along b": 2.11, "nearly perpendicular to the bc plane": 2.19, "at 8° from c": 2.26}, "birefringence_at_long_wavelengths": 0.139, "birefringence_at_589_nm": 0.152, "abbe_number": 30, "onset_of_direct_absorption_at_1_per_μm_eV": 4.92, "onset_above_band_gap_eV": 0.16, "onset_of_direct_absorption_at_10_per_μm_eV": 5.16, "direct_absorption_at_589_nm_per_μm": 0, "efficiency_of_an_ideal_solar_cell_0.5_μm_thick_by_direct_absorption_percent": 0.0}, "ground_state": {"method": "r²SCAN", "program": "dft", "energy_above_hull_meV_per_atom": 15, "magnetic_order": "none"}, "notes_on_the_results": {"notes": ["Every transition is moved up by 1.06 eV, which makes the least direct gap 4.90 eV, as in HSE06. The band gap in HSE06 is 4.75 eV, and without phonons nothing is absorbed between the two.", "The transition across r²SCAN's least direct gap, at Γ, is weak: its Kane energy 2|p|²/m is 0.20 eV, as a mean over polarisations. That is summed over the 2 transitions within about 0.03 eV of the lowest. The first transition at that point whose mean Kane energy is 1 eV or more lies 0.86 eV higher.", "Some polarisation reaches 1 per μm at 4.90 eV, and at 5.03 eV all of them do, a spread of 0.13 eV. The first polarisation lies at 43° from c and the last along b, 90° apart.", "Up to 12 eV, the mean ε₂, smoothed, has peaks of 6.6 at 6.4 eV and 6.4 at 10.7 eV.", "The remaining notes are on the crystal's structure and ground state.", "The crystal lies 15 meV per atom above another structure of this formula, one from the Materials Project in space group C2/m."]}, "run_times": {"this_property": ["HSE06 single point with band energies (12 atoms, 48 k-points, bands at 10 k-points): 14 s on 16 vCPUs (AMD EPYC).", "r²SCAN single point with independent-particle optics, 2 runs (12 atoms, 150 k-points): 14 s (1 k-point for the optics, 29 empty bands) and 2.1 min (40 empty bands) on 4 vCPUs (AMD EPYC).", "Together these used 13 vCPU-minutes."]}}